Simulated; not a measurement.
{"formula": "Sc3PdGa", "space_group": "Cmcm", "property": "relaxed structure and formation energy", "method": {"name": "r²SCAN", "program": "dft", "known_error": "On alloys and other crystals with few anions or none in our tests, it missed measured formation enthalpies by 0.05 eV per atom and volumes by 1.5% on average. Its competing phases and elements may have used any of our builds. Put on one zero, their energies agreed within 0.13 meV per atom in nine of ten, but about one magnetic run in fifty ended in another state."}, "notes": ["A learned potential took the relaxation's first steps, and DFT finished it. No distortion of lower symmetry was looked for, except any that an order of spins or orbitals brings, so the crystal may be unstable against one.", "The hull is built from a list of measured and predicted phases of these elements, in the same method. Most of those were relaxed by a learned potential and then loosely by DFT, which in a few left the potential's cell as it was.", "In our tests the cohesive energies of 22 transition metals missed by 0.4 eV per atom on average, and a compound carries its elements' errors in proportion.", "The states at the Fermi level are averaged over about 0.1 eV.", "A label such as Sc1 counts that element's sites, in the structure's order.", "The formation energy is relative to hcp Sc (ferromagnetic in r²SCAN, unlike the real metal; the moments lower that metal by about 40 meV per Sc atom), fcc Pd (ferromagnetic in r²SCAN, unlike the real metal; the moments lower that metal by about 10 meV per Pd atom) and α-Ga.", "Our list of phases has no other structure of this formula, so none was compared.", "r²SCAN can give a metal moments that are too large, or that the real one lacks, and can choose the wrong order."], "structure": {"cell": {"a": 4.729, "b": 17.65, "c": 4.714}, "sites": [["Sc", "4c", 0, 0.0621, 0.25], ["Sc", "4c", 0, 0.2497, 0.25], ["Sc", "4c", 0, 0.4364, 0.25], ["Pd", "4c", 0, 0.6565, 0.25], ["Ga", "4c", 0, 0.8459, 0.25]], "relaxed_in": "r²SCAN", "before_relaxation": {"source": "a calculated one from the Alexandria database", "space_group": "Cmcm", "cell": {"a": 4.602, "b": 18.896, "c": 4.598}, "sites": [["Sc", "4c", 0, 0.0635, 0.25], ["Sc", "4c", 0, 0.2495, 0.25], ["Sc", "4c", 0, 0.4343, 0.25], ["Pd", "4c", 0, 0.6621, 0.25], ["Ga", "4c", 0, 0.8428, 0.25]]}}, "values": {"formation_energy_eV_per_atom": -0.616, "energy_above_hull_meV_per_atom": 86, "cohesive_energy_eV_per_atom": 4.42, "band_gap_eV": 0.0, "states_at_fermi_level_per_eV_per_atom": 0.54, "unenhanced_sommerfeld_coefficient_mJ_per_K2_per_mol_of_atoms": 1.28, "density_g_per_cm3": 5.25, "volume_Å3_per_atom": 19.67, "magnetic_order": "antiferromagnetic", "kind_of_order_is_decided_in_this_method": true, "net_moment_μB_per_formula_unit": 0.0, "dimensions_of_bonding": 3, "is_polar": false, "nearest_neighbours_Å": {"Sc–Ga": 2.85, "Sc–Pd": 2.87}, "neighbours": {"Sc1": "2 Ga at 2.86 Å, 2 Pd at 2.89 Å and 9 Sc at 3.22 to 3.34 Å", "Sc2": "4 Pd at 2.88 Å, 4 Ga (2 at 2.90 and 2 at 2.91 Å) and 6 Sc (1 at 3.29, 1 at 3.31 and 4 at 3.34 Å)", "Sc3": "2 Ga at 2.85 Å, 2 Pd at 2.87 Å and 9 Sc at 3.24 to 3.34 Å", "Pd": "8 Sc (2 at 2.87, 4 at 2.88 and 2 at 2.89 Å) and 5 Ga at 3.34 Å", "Ga": "8 Sc at 2.85 to 2.91 Å and 5 Pd at 3.34 Å"}, "lowest_mixture_of_other_formulas": [{"formula": "Sc3Ga2", "space_group": "I4/mcm", "share_of_atoms": 0.5, "formation_energy_eV_per_atom": -0.643, "structure_is_from": "the Materials Project"}, {"formula": "Sc2Pd", "space_group": "Fd-3m", "share_of_atoms": 0.3, "formation_energy_eV_per_atom": -0.662, "structure_is_from": "the Materials Project"}, {"formula": "ScPd", "space_group": "Pm-3m", "share_of_atoms": 0.2, "formation_energy_eV_per_atom": -0.908, "structure_is_from": "the Materials Project"}], "energy_above_that_mixture_meV_per_atom": 86}, "run_times": {"relaxation_and_ground_state": ["The learned potential PET-MAD, first guess at the structure, which DFT may not use (10 atoms): 14 s on 4 vCPUs (AMD EPYC).", "r²SCAN single point, 7 runs (10 atoms): from 20 s (160 k-points, light settings) to 45 s (160 k-points, spin-polarised, light settings) on 4 vCPUs (Intel Xeon), summing to 4.3 min.", "r²SCAN single point, 13 runs (spin-polarised): from 11 s (20 atoms, 80 k-points, light settings) to 1.7 min (20 atoms, 98 k-points, light settings) on 16 vCPUs, summing to 7.0 min.", "r²SCAN relaxation, 3 runs (spin-polarised): from 17 s (10 atoms, 196 k-points, 6 steps) to 24 s (20 atoms, 112 k-points, 4 steps) on 16 vCPUs, summing to 59 s.", "r²SCAN single point, 3 runs (10 atoms, 160 k-points, spin-polarised, light settings): 79 s to 3.3 min each on 4 vCPUs (Intel Xeon), summing to 6.8 min.", "r²SCAN single point, 4 runs (20 atoms, 80 k-points, spin-polarised, light settings): 37 to 96 s each on 16 vCPUs (Intel Xeon), summing to 4.1 min.", "r²SCAN single point with band energies (20 atoms, 224 k-points, bands at 138 k-points, spin-polarised): 81 s on 16 vCPUs (Intel Xeon).", "Together these used 4.4 vCPU-hours."]}}